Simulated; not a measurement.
{"formula": "BaPt5Si3", "space_group": "Cmcm", "property": "relaxed structure and formation energy", "method": {"name": "r²SCAN", "program": "our DFT code", "known_error": "On alloys and other crystals with few anions or none in our tests, it missed measured formation enthalpies by 0.05 eV per atom and volumes by 1.5% on average. Its competing phases and elements may have used any of our builds. Put on one zero, their energies agreed within 0.13 meV per atom in nine of ten, but about one magnetic run in fifty ended in another state."}, "notes": ["A learned potential took the relaxation's first steps, and DFT finished it. No distortion of lower symmetry was looked for, except any that an order of spins or orbitals brings, so the crystal may be unstable against one.", "The values with spin–orbit coupling rest on a further run, with no atom moved. All the others leave it out. In our tests on six compounds, our DFT code and VASP differed by 0.01 eV per atom on average in the coupling's effect on the formation energy.", "The hull is built from a list of measured and predicted phases of these elements, in the same method. Most of those were relaxed by a learned potential and then loosely by DFT, which in a few left the potential's cell as it was.", "In our tests the cohesive energies of 22 transition metals missed by 0.4 eV per atom on average, and a compound carries its elements' errors in proportion.", "The states at the Fermi level are averaged over about 0.1 eV.", "A label such as Pt1 counts that element's sites, in the structure's order.", "The formation energy is relative to bcc Ba, fcc Pt and diamond Si.", "Our list of phases has no other structure of this formula, so none was compared."], "structure": {"cell": {"a": 3.982, "b": 12.618, "c": 12.768}, "sites": [["Ba", "4c", 0, 0.1574, 0.25], ["Pt", "4a", 0, 0, 0], ["Pt", "8f", 0, 0.2064, 0.5732], ["Pt", "8f", 0, 0.4467, 0.1438], ["Si", "4c", 0, 0.8859, 0.25], ["Si", "8f", 0, 0.3856, 0.5357]], "relaxed_in": "r²SCAN", "before_relaxation": {"source": "a calculated one from the Alexandria database", "space_group": "Cmcm", "cell": {"a": 4.009, "b": 12.706, "c": 12.855}, "sites": [["Ba", "4c", 0, 0.1574, 0.25], ["Pt", "4a", 0, 0, 0], ["Pt", "8f", 0, 0.2064, 0.5733], ["Pt", "8f", 0, 0.4464, 0.1439], ["Si", "4c", 0, 0.8859, 0.25], ["Si", "8f", 0, 0.3856, 0.5363]]}}, "values": {"formation_energy_eV_per_atom": -0.884, "energy_above_hull_meV_per_atom": 13, "cohesive_energy_eV_per_atom": 5.82, "band_gap_eV": 0.0, "states_at_fermi_level_per_eV_per_atom": 0.35, "unenhanced_sommerfeld_coefficient_mJ_per_K2_per_mol_of_atoms": 0.82, "density_g_per_cm3": 12.39, "volume_Å3_per_atom": 17.82, "magnetic_order": "none", "formation_energy_with_spin_orbit_eV_per_atom": -0.856, "band_gap_with_spin_orbit_eV": 0.0, "states_at_fermi_level_with_spin_orbit_per_eV_per_atom": 0.36, "dimensions_of_bonding": 3, "is_polar": false, "nearest_neighbours_Å": {"Pt–Si": 2.31, "Ba–Si": 3.43}, "neighbours": {"Ba": "7 Si (5 at 3.43 and 2 at 3.50 Å), 12 Pt at 3.47 to 3.89 Å and 2 Ba at 3.98 Å", "Pt1": "4 Si at 2.50 Å, 6 Pt (2 at 2.77 and 4 at 2.79 Å) and 2 Ba at 3.76 Å [2 more Si at 3.50 Å]", "Pt2": "4 Si (1 at 2.31, 1 at 2.54 and 2 at 2.69 Å), 5 Pt (1 at 2.77, 2 at 2.92 and 2 at 2.94 Å) and 2 Ba at 3.47 Å", "Pt3": "4 Si (1 at 2.42 and 3 at 2.53 Å), 5 Pt (1 at 2.71, 2 at 2.79 and 2 at 2.92 Å) and 2 Ba at 3.59 Å", "Si1": "6 Pt (4 at 2.53 and 2 at 2.54 Å) and 3 Ba (1 at 3.43 and 2 at 3.50 Å)", "Si2": "7 Pt at 2.31 to 2.69 Å, 1 Si at 3.03 Å and 2 Ba at 3.43 Å"}, "lowest_mixture_of_other_formulas": [{"formula": "Pt2Si", "space_group": "I4/mmm", "share_of_atoms": 0.5, "formation_energy_eV_per_atom": -0.769, "structure_is_from": "the Materials Project"}, {"formula": "BaPt2Si2", "space_group": "C2/c", "share_of_atoms": 0.37, "formation_energy_eV_per_atom": -1.036, "structure_is_by_analogy": true}, {"formula": "Ba2Pt4Si", "space_group": "I-4m2", "share_of_atoms": 0.13, "formation_energy_eV_per_atom": -0.989, "structure_is_from": "our own calculations"}], "energy_above_that_mixture_meV_per_atom": 13}, "notes_on_the_results": {"notes": ["The relaxed crystal is itself among the listed phases, one from Alexandria.", "No lower state came from starting with parallel spins."]}, "run_times": {"relaxation_and_ground_state": ["The learned potential PET-MAD, first guess at the structure, which DFT may not use (18 atoms): 14 s on 4 vCPUs (AMD EPYC).", "Our DFT code, r²SCAN single point, 2 runs (18 atoms): 20 s (96 k-points, light settings) and 23 s (40 k-points, spin-polarised) on 4 vCPUs (AMD EPYC).", "Our DFT code, r²SCAN single point, 3 runs (18 atoms): from 13 s (324 k-points) to 15 s (96 k-points, spin-polarised, light settings) on 16 vCPUs (AMD EPYC), summing to 41 s.", "Our DFT code, r²SCAN relaxation (18 atoms, 180 k-points, 6 steps): 21 s on 16 vCPUs (AMD EPYC).", "Our DFT code, r²SCAN single point with band energies (18 atoms, 180 k-points, bands at 124 k-points): 17 s on 16 vCPUs (AMD EPYC).", "Our DFT code, r²SCAN single point with density of states (18 atoms, 96 k-points, 768-point k-mesh for the density of states): 23 s on 16 vCPUs (AMD EPYC).", "Our DFT code, r²SCAN+SOC single point with density of states (18 atoms, 96 k-points, 768-point k-mesh for the density of states): 85 s on 16 vCPUs (AMD EPYC).", "Together these used 54 vCPU-minutes."]}}